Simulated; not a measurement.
{"fragment": "CH2", "formula": "CH2", "covered_by": "CH*, 8 in the cell, or 7.8 a nm²", "face": "Ir(111)", "about": "Part of a network of reactions for the thermal atomic layer deposition of Ir on itself. The slab was cut from the crystal at rev-vdW-DF2's lattice (a = 3.859 Å), and is 11.1 Å thick, with its lowest 67% of atoms held. In rev-vdW-DF2's tests of this slab with Cl, CO and an adatom, a finer k-mesh than the energies' moved an energy of adsorption by up to 0.02 eV (1.0%), a wider cell (where the site was the same) by 0.05 eV (2.3%), and more held layers by 0.06 eV (2.9%), where the percentages are of those energies' mean size.", "method": "Plane-wave PAW DFT in our DFT code. rev-vdW-DF2 made the structures and vibrations, from starts that learned potentials proposed, and r²SCAN+rVV10, optB88-vdW and RPBE are single points on those structures. optB88-vdW is close kin to rev-vdW-DF2, so their agreement shows little. RPBE has no dispersion, so it binds large fragments too weakly, to the slab and to each other. A star marks what is adsorbed. Energies are electronic, with no zero-point energy unless they say so. PET-MAD ran with D3 dispersion. The slab is Ir96, with its lowest 64 atoms held, in a cell of 1.03 nm² by 27.5 Å, with a dipole correction. Its k-mesh is 2×2 shifted for structures and 3×3 shifted for energies, which are extrapolated from a Gaussian smearing of 0.2 eV. Each energy had a search for lower electronic states. rev-vdW-DF2's also tested for a magnet, and the other methods have spin only where it found one. In a bond or a structure the slab's atoms are marked (s) and the layer's (l), and z is from the slab's highest atom under the layer alone. Atoms count as bonded within 1.22 times the sum of their covalent radii plus 0.1 Å, and hollows of different stacking aren't told apart. Wavenumbers are with the slab held still, so by the reduced mass the stretch of a bond to one of its atoms is too low, by up to about half where that atom is much the lighter. The layer is held still too, so the stretch of a heavy atom's bond to one of its light atoms can be several times too low. The layer's copies are spectators, and whatever the equation names is added to them. Every structure has that same count, which stay whole on the slab but are arranged anew, and its energy is taken against the layer alone, as its own search arranged it, which needn't be the lowest way. What is added can squeeze the spectators into the rest of a small cell, which can cost more than on a wide face at this coverage. Only a metal atom that is added, bare or in a complex, may bond to spectators, and not if one of its ligands is their like. Any other bond to one counts as another species, and so as another step. Whether such a layer would form, or last at a process's temperature, isn't tested here.", "the_layer_alone_in_rev-vdW-DF2": {"copies_by_their_bonds": {"C to 3 Ir": 8}}, "known_errors": ["Against 9 binding energies of H, O and small molecules on Ru, Rh and Ir, derived from measurements, the mean absolute error was 0.33 eV (29% of the mean size) in rev-vdW-DF2, 0.49 (43%) in r²SCAN+rVV10, 0.33 (29%) in optB88-vdW and 0.29 (25%) in RPBE. In rev-vdW-DF2, all of them were too strong. RPBE's error is mostly that of NH₃ and two alkanes, which it binds too weakly or not at all. In rev-vdW-DF2, 7 differences between them of over 0.2 eV (0.61 on average) were 25% off, and 100% had the right sign. So rev-vdW-DF2 missed our pass mark (0.2 eV and 25%, with differences under 50% off and 85% right in sign). Trends between faces are barely tested. No measured case had a halogen, a precursor or a large ligand, or was on Mo or a compound.", "That check is of clean faces. Among spectators only two values were checked, water's binding among O on Ru and CO's barrier to burning among O on Rh (with 0.44 of a layer, against the measured 0.5), and the mean absolute error was 0.18 eV (20% of the mean size) in rev-vdW-DF2, 0.33 (37%) in r²SCAN+rVV10, 0.18 (21%) in optB88-vdW and 0.27 (30%) in RPBE. These are too few for a pass.", "A lower arrangement may exist. A fragment that is no step's reactant has seldom had such a start.", "Of 161 random states and tops on covered faces, a search twice as long from another seed found one lower by over 0.1 eV for 29 (18%), by 1.12 eV at most, and only a higher one for 25. It found one for 1 of the 2 that had none.", "In 14 random cases with no spin in the narrower cells, VASP's r²SCAN+rVV10 gave the saddles' heights over their two ends within 0.008 eV of this program's on average (1.0% of their mean size), and 0.04 eV at worst."], "search": "The learned potential PET-MAD relaxed 56 starts, and then 32 changes to the lowest. Some were set aside, as a spectator broke up (5 starts); it bonded to a spectator (2 starts). Another learned potential relaxed the lowest again. DFT relaxed 5 of the proposed structures.", "reaction": "CH4(g) → CH2* + H2(g)", "its_energy_eV": {"covered": {"rev-vdW-DF2": 0.95, "r²SCAN+rVV10": 0.96, "optB88-vdW": 0.98, "RPBE": 1.49, "range": "0.54 eV, 49% of their mean size (0.03 eV without RPBE)", "signs": "agree"}, "clean": {"rev-vdW-DF2": 0.65, "r²SCAN+rVV10": 0.64, "optB88-vdW": 0.69, "RPBE": 1.12}}, "rise_from_the_clean_face_eV": {"rev-vdW-DF2": 0.3, "r²SCAN+rVV10": 0.32, "optB88-vdW": 0.29, "RPBE": 0.37, "range": "0.08 eV, 25% of their mean size (0.03 eV without RPBE)", "signs": "agree"}, "in_rev-vdW-DF2": {"bonded": "C to 2 Ir", "bonded_on_the_clean_face": "C to 2 Ir", "bonds_to_the_slab_Å": {"C1–Ir(s)": [2.08, 2.09]}, "own_bonds_Å": {"C1–H2": 1.1, "C1–H3": 1.1}, "bader_charge_e": -0.2, "bader_charges_e": {"C1": -0.23, "H2": 0.02, "H3": 0.01}, "work_function_eV": {"the_layer_alone": 4.19, "with_it": 4.09}, "wavenumbers_cm-1": "246 410 599 733 769 932 1365 2947 3018", "to_the_nearest_spectators_Å": ["H2–C(l) 2.72", "H3–C(l) 2.80", "C1–C(l) 2.91"], "structure_Å": "C1 0.00 0.00 1.59; H2 0.04 -0.90 2.22; H3 -0.05 0.91 2.20; Ir(s) -1.33 -0.04 -0.01; Ir(s) 1.33 0.04 -0.01; C(l) 1.36 -3.03 1.16; C(l) -1.31 3.15 1.10; C(l) -2.77 0.79 1.17"}, "doubts": ["Some of these results are doubtful; see the notes after them."], "notes_on_the_results": {"doubts": ["In rev-vdW-DF2 1 of 2 starts of CH2* on the clean face didn't stay as they were. The lowest of those became CH* + H*, 0.62 eV below the given state, which may be short-lived."]}, "run_times": ["a search for a fragment's layers with the learned potential PET-MAD (136 atoms): 1,180 s on 16 vCPUs (AMD EPYC).", "anneals by molecular dynamics, and relaxations with a learned potential, and not DFT (112 atoms): 98 s on one shared H100.", "relaxations with a learned potential, and not DFT, 2 runs (112 to 115 atoms): 1 s each on one shared H100.", "rev-vdW-DF2 relaxation of a slab in our DFT code, 9 runs (112 to 115 atoms): 74 to 176 s each on 16 vCPUs (AMD EPYC, Intel Xeon).", "rev-vdW-DF2 single point on a slab in our DFT code, with a search for lower electronic states, 3 runs (112 to 115 atoms): 88 to 483 s each on 16 vCPUs (AMD EPYC, Intel Xeon).", "a search for a fragment's poses with the learned potential PET-MAD (99 atoms): 127 s on 16 vCPUs (AMD EPYC).", "a search for a fragment's poses among spectators with the learned potential PET-MAD (115 atoms): 375 s on 16 vCPUs (Intel Xeon).", "r²SCAN+rVV10 single point on a slab in our DFT code, with a search for lower electronic states, 2 runs (112 to 115 atoms): 234 to 805 s each on 16 vCPUs (AMD EPYC, Intel Xeon).", "optB88-vdW single point on a slab in our DFT code, with a search for lower electronic states, 2 runs (112 to 115 atoms): 85 to 92 s each on 16 vCPUs (AMD EPYC).", "RPBE single point on a slab in our DFT code, with a search for lower electronic states, 2 runs (112 to 115 atoms): 56 to 60 s each on 16 vCPUs (AMD EPYC).", "rev-vdW-DF2 force constants of an adsorbate by finite differences in our DFT code (115 atoms): 939 s on 16 vCPUs (Intel Xeon)."]}